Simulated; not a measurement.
{"step": "CH4* → CH3* + H*", "covered_by": "Al*, 12 in the cell, or 12.8 a nm²", "face": "NiAl(110)", "about": "Part of a network of reactions for the thermal atomic layer deposition of NiAl on itself. The slab was cut from the crystal at rev-vdW-DF2's lattice (a = 2.881 Å), and is 6.2 Å thick, with its lowest 50% of atoms held and Al and Ni outermost. In rev-vdW-DF2 it had the lowest surface energy of 8 endings of 5 low-index faces that aren't polar, each in its smallest cell, at chemical potentials midway between those of the film's equilibria with its two neighbouring solids. In rev-vdW-DF2's tests of this slab with Cl, CO and an adatom, a finer k-mesh than the energies' moved an energy of adsorption by up to 0.02 eV (1.2%), a wider cell (where the site was the same) by 0.01 eV (1.1%), and more held layers by 0.04 eV (2.9%), where the percentages are of those energies' mean size.", "method": "Plane-wave PAW DFT in our DFT code. rev-vdW-DF2 made the structures and vibrations, from starts that learned potentials proposed, and r²SCAN+rVV10, optB88-vdW and RPBE are single points on those structures. optB88-vdW is close kin to rev-vdW-DF2, so their agreement shows little. RPBE has no dispersion, so it binds large fragments too weakly, to the slab and to each other. A star marks what is adsorbed. Energies are electronic, with no zero-point energy unless they say so. PET-MAD ran with D3 dispersion. The slab is Al32Ni32, with its lowest 32 atoms held, in a cell of 0.94 nm² by 25 Å, with a dipole correction. Its k-mesh is 2×2 shifted for structures and 3×3 for energies, which are extrapolated from a Gaussian smearing of 0.2 eV. Each energy had a search for lower electronic states. rev-vdW-DF2's also tested for a magnet, and the other methods have spin only where it found one. In a bond or a structure the slab's atoms are marked (s) and the layer's (l), and z is from the slab's highest atom under the layer alone. Atoms count as bonded within 1.22 times the sum of their covalent radii plus 0.1 Å, and hollows of different stacking aren't told apart. Wavenumbers are with the slab held still, so by the reduced mass the stretch of a bond to one of its atoms is too low, by up to about half where that atom is much the lighter. The layer is held still too, so the stretch of a heavy atom's bond to one of its light atoms can be several times too low. The layer serves as the surface. Its atoms stay near their places in the lowest arrangement found in which all touch the slab, and none of the slab's moves by over about 1.8 Å. Each energy is taken against that layer alone. Whatever the equation names is added to the whole layer. Whether such a layer would form, or last at a process's temperature, isn't tested here. Each reactant and product is at its lowest found, in a cell of its own with the whole layer.", "the_layer_alone_in_rev-vdW-DF2": {"copies_by_their_bonds": {"Al to 2 Al and 2 Ni": 8, "Al to 2 Al": 4}, "contacts_of_bonding_length_between_copies": {"Al–Al": 24}}, "search": "The learned potential PET-MAD began 18 scans and 40 guesses with the bonds half made, and refined the lowest. DFT tried 1 of its lowest paths, and a lower one may exist. Moves between sites are taken to be faster than the step.", "known_errors": ["Against 15 barriers of small molecules on Ru, Rh, Ir and NiAl, derived from measurements (three are those of functionals that match molecular beams, one of them RPBE), the mean absolute error was 0.41 eV (46% of the mean size) in rev-vdW-DF2, 0.50 (55%) in r²SCAN+rVV10, 0.35 (39%) in optB88-vdW and 0.16 (18%) in RPBE. On average rev-vdW-DF2 put the 7 from the gas 0.56 eV (77%) too low, the 5 splittings on the surface 0.29 eV (31%) too low and the 3 recombinations 0.28 eV (22%) too high. In rev-vdW-DF2, 29 differences between them of over 0.2 eV (0.87 on average) were 58% off, and 86% had the right sign. So rev-vdW-DF2 missed our pass mark (0.2 eV and 25%, with differences under 50% off and 85% right in sign). RPBE met it. Trends between faces are barely tested. No measured case had a halogen, a precursor or a large ligand, or was on Mo or a silicide.", "That check is of clean faces. Among spectators only two values were checked, water's binding among O on Ru and CO's barrier to burning among O on Rh (with 0.44 of a layer, against the measured 0.5), and the mean absolute error was 0.18 eV (20% of the mean size) in rev-vdW-DF2, 0.33 (37%) in r²SCAN+rVV10, 0.18 (21%) in optB88-vdW and 0.27 (30%) in RPBE. These are too few for a pass.", "A lower arrangement may exist. A fragment that is no step's reactant has seldom had such a start.", "Of 161 random states and tops on covered faces, a search twice as long from another seed found one lower by over 0.1 eV for 29 (18%), by 1.12 eV at most, and only a higher one for 25. It found one for 1 of the 2 that had none.", "In 14 random cases with no spin in the narrower cells, VASP's r²SCAN+rVV10 gave the saddles' heights over their two ends within 0.008 eV of this program's on average (1.0% of their mean size), and 0.04 eV at worst."], "outcome": "The top is a saddle that was converged on DFT's forces, with a negative curvature along its mode. DFT relaxations from its two sides gave the structures before and after it. Those could stop at 0.05 eV/Å, so either may be a shelf and no true minimum.", "top_above_the_reactants_eV": {"covered": {"rev-vdW-DF2": 1.55, "r²SCAN+rVV10": 1.59, "optB88-vdW": 1.59, "RPBE": 1.67, "range": "0.12 eV, 7% of their mean size (0.04 eV without RPBE)"}, "clean": {"rev-vdW-DF2": 1.36, "r²SCAN+rVV10": 1.3, "optB88-vdW": 1.46, "RPBE": 1.67}}, "top_above_the_free_molecule_eV": {"covered": {"rev-vdW-DF2": 1.43, "r²SCAN+rVV10": 1.48, "optB88-vdW": 1.44, "RPBE": 1.71, "range": "0.28 eV, 18% of their mean size (0.05 eV without RPBE)", "signs": "agree"}, "clean": {"rev-vdW-DF2": 1.25, "r²SCAN+rVV10": 1.18, "optB88-vdW": 1.32, "RPBE": 1.72}}, "top_above_the_products_eV": {"covered": {"rev-vdW-DF2": 1.39, "r²SCAN+rVV10": 1.4, "optB88-vdW": 1.47, "RPBE": 1.46, "range": "0.08 eV, 6% of their mean size (0.08 eV without RPBE)"}, "clean": {"rev-vdW-DF2": 0.78, "r²SCAN+rVV10": 0.97, "optB88-vdW": 0.74, "RPBE": 0.64}}, "reaction_energy_eV": {"covered": {"rev-vdW-DF2": 0.16, "r²SCAN+rVV10": 0.18, "optB88-vdW": 0.11, "RPBE": 0.21, "range": "0.10 eV, 61% of their mean size (0.07 eV without RPBE)", "signs": "agree"}, "clean": {"rev-vdW-DF2": 0.58, "r²SCAN+rVV10": 0.33, "optB88-vdW": 0.72, "RPBE": 1.03}}, "rise_of_the_top_from_the_clean_face_eV": {"rev-vdW-DF2": 0.18, "r²SCAN+rVV10": 0.3, "optB88-vdW": 0.12, "RPBE": 0.0, "range": "0.30 eV, 200% of their mean size (0.18 eV without RPBE)", "signs": "too near zero to tell"}, "rates": {"about": "By transition-state theory, at kT/h over the highest in free energy of the top and the two sides, with no tunnelling, diffusion or count of equivalent paths. Where two fragments meet, a constant is per site, and is to be multiplied by both coverages. The adsorbate's atoms vibrate harmonically on a rigid slab, with imaginary modes and those under 50 cm⁻¹ raised to that, which understates the entropy of what is loosely bound. They leave out the layer's own vibrations and the entropy of its arrangements.", "°C": [200, 300, 400], "forward": {"rev-vdW-DF2_zero_point_change_to_the_top_eV": -0.14, "rev-vdW-DF2_prefactor_over_the_top_at_300_°C_per_s": "1.4e+10", "log10_rate_constant_per_s": {"rev-vdW-DF2": [-4.8, -2.2, -0.4], "r²SCAN+rVV10": [-5.2, -2.6, -0.7], "optB88-vdW": [-5.2, -2.6, -0.7], "RPBE": [-6.1, -3.3, -1.3], "range": [1.3, 1.1, 0.9], "range_without_RPBE": [0.4, 0.4, 0.3]}}, "backward": {"rev-vdW-DF2_zero_point_change_to_the_top_eV": -0.04, "rev-vdW-DF2_prefactor_over_the_top_at_300_°C_per_s": "5.0e+12", "log10_rate_constant_per_s": {"rev-vdW-DF2": [-1.7, 0.9, 2.7], "r²SCAN+rVV10": [-1.9, 0.7, 2.5], "optB88-vdW": [-2.6, 0.1, 2.0], "RPBE": [-2.5, 0.2, 2.1], "range": [0.9, 0.8, 0.7], "range_without_RPBE": [0.9, 0.8, 0.7]}}, "from_the_gas": {"about": "Of an ideal gas that is trapped at every collision, and then either leaves or takes this step, on 15 sites a nm².", "collisions_per_site_and_s_at_10_Pa": [20000.0, 18000.0, 17000.0], "log10_chance_per_collision": {"rev-vdW-DF2": [-15.8, -13.3, -11.4], "r²SCAN+rVV10": [-16.3, -13.7, -11.8], "optB88-vdW": [-15.9, -13.3, -11.5], "RPBE": [-18.9, -15.8, -13.5], "range": [3.1, 2.5, 2.1], "range_without_RPBE": [0.5, 0.4, 0.4]}}}, "in_rev-vdW-DF2": {"apart": {"CH4*": "no bond to the slab", "CH3*": "C to 1 Al", "H*": "H to 2 Al"}, "along_the_path": {"before": {"eV_against_the_top_on_the_structures_mesh": -1.49, "parting_C1–H4_Å": 1.1, "bonded": "no bond to the slab"}, "top": {"eV_against_the_top_on_the_structures_mesh": 0.0, "parting_C1–H4_Å": 1.53, "bonded": "C to 1 Al; H to 2 Al"}, "after": {"eV_against_the_top_on_the_structures_mesh": -1.31, "parting_C1–H4_Å": 3.02, "bonded": "C to 1 Al; H to 2 Al"}}, "at_the_top": {"bonds_to_the_slab_Å": {"C1–Al(l)": [2.18], "H4–Al(l)": [1.74, 2.03]}, "own_bonds_Å": {"C1–H2": 1.1, "C1–H3": 1.11, "C1–H5": 1.1}, "bader_charge_e": -0.91, "bader_charges_e": {"C1": -0.48, "H2": 0.03, "H3": 0.03, "H4": -0.52, "H5": 0.03}, "work_function_eV": {"the_layer_alone": 4.4, "with_it": 4.13}, "wavenumbers_cm-1": "1319i 76 85 144 355 457 736 880 1120 1386 1392 1435 2892 3001 3056", "structure_Å": "C1 0.00 0.00 5.10; H2 0.91 -0.41 5.57; H3 -0.14 1.02 5.50; H4 0.28 -0.76 3.81; H5 -0.88 -0.59 5.36; Al(l) 0.04 0.80 3.08; Al(l) 0.80 -1.52 2.00"}}, "notes_on_the_results": {"doubts": ["CH3* moves an atom of the slab or the layer by 0.93 Å, so it doesn't simply lie on the face as that was cut."]}, "run_times": ["a search for a fragment's layers with the learned potential PET-MAD (84 atoms): 852 s on 16 vCPUs (AMD EPYC).", "anneals by molecular dynamics, and relaxations with a learned potential, and not DFT (76 atoms): 113 s on one shared H100.", "relaxations with a learned potential, and not DFT (76 atoms): 1 s on one shared H100.", "rev-vdW-DF2 relaxation of a slab in our DFT code, 5 runs (76 atoms): 21 to 63 s each on 16 vCPUs (AMD EPYC).", "rev-vdW-DF2 single point on a slab in our DFT code, with a search for lower electronic states, 4 runs (76 to 81 atoms): 26 to 169 s each on 16 vCPUs (AMD EPYC).", "a search for a fragment's poses with the learned potential PET-MAD (81 atoms): 143 s on 16 vCPUs (Intel Xeon).", "a search for a step's saddles with the learned potential PET-MAD (81 atoms): 645 s on 16 vCPUs (AMD EPYC).", "rev-vdW-DF2 search for a saddle and its ends in our DFT code, with the learned potential PET-MAD choosing the steps (81 atoms): 348 s on 16 vCPUs (AMD EPYC).", "r²SCAN+rVV10 single point on a slab in our DFT code, with a search for lower electronic states, 2 runs (76 to 81 atoms): 98 to 429 s each on 16 vCPUs (AMD EPYC, Intel Xeon).", "optB88-vdW single point on a slab in our DFT code, with a search for lower electronic states, 2 runs (76 to 81 atoms): 41 to 43 s each on 16 vCPUs (AMD EPYC, Intel Xeon).", "RPBE single point on a slab in our DFT code, with a search for lower electronic states, 2 runs (76 to 81 atoms): 23 to 24 s each on 16 vCPUs (AMD EPYC).", "rev-vdW-DF2 force constants of an adsorbate by finite differences in our DFT code (81 atoms): 465 s on 16 vCPUs (Intel Xeon)."]}